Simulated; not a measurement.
{"conductor": "Ru2Al3 (Os2Al3 type)", "grain_boundary": "asymmetric 68° boundary (1 -3 10)/(1 -1 -6)", "series": ["Asymmetric high-angle grain boundaries in Ru2Al3 (Os2Al3 type)"], "method_of_the_energies": "Plane-wave PAW DFT in our DFT code, at 0 K, without vibrations or spin–orbit coupling. The periodic cell has 185 atoms, and two boundaries about 15 Å apart, which an inversion makes alike. r²SCAN relaxed its atoms (to 0.015 eV/Å, on a coarser mesh, and without the program's test for saddles) and its third vector. The energies are single points on a mesh of 24 k-points in the whole zone, in a single layer along the normal, with a Gaussian smearing of 0.15 eV extrapolated to none, and with the search for lower electronic states on. Those in PBEsol and RPBE are on r²SCAN's structures, scaled evenly to each method's own bulk volume. The plane waves fade out smoothly around 450 eV in r²SCAN, 450 eV in PBEsol and 450 eV in RPBE. The boundary's energy is the excess over the perfect crystal, strained as each grain is, on the same k-points in the plane, so that much of their error cancels.", "method_of_the_resistance": "Landauer transmission at zero bias between two semi-infinite perfect crystals, from plane-wave PAW DFT in our DFT code, in r²SCAN, PBEsol and LAK (the meta-GGA of Lebeda, Aschebrock and Kümmel), all on one structure. The junction's potential comes from a slab of 285 atoms, with about 15 Å or more of each crystal, k-points that span 38 Å or more, a Gaussian smearing of 0.1 eV and no search for lower electronic states. Each crystal's potential comes from a bulk run of its own. The plane waves fade out smoothly around 450 eV in r²SCAN, 360 eV in PBEsol and 570 eV in LAK. The conductance per area, G, is averaged over the electrons' energies at 300 K, with the atoms at rest, and is summed over 62 inequivalent k-points in r²SCAN, on a fixed mesh of 12×10. With G₁ and G₂ the perfect crystals' ballistic conductances, the specific resistance is 1/G − (1/G₁ + 1/G₂)/2, a formula that takes the arriving electrons' directions to be randomised. 1 fΩ m² is 10⁻¹⁵ Ω m². The junction is one boundary of the periodic cell, cut midway to the next on each side, and not relaxed again. The program's second, refined self-consistent run was left out.", "structure_found_by": "Learned potentials only proposed the structures. 4 independent searches, and one more from their best, made 19,552 trials on the learned NEP89 and PET-MAD-XS, many with annealing, that varied the grains' slide and the boundary's number of atoms, and exchanged unlike atoms, at the crystal's own composition. The learned PET-MAD ranked the best, and another learned potential annealed the lowest again. r²SCAN relaxed 10 candidates, and this is the lowest that ended soundly, as the relaxation's mesh ranked them. No larger repeat was tried, and the search kept the boundary to a layer about 10 Å thick.", "tests": "These tests began from our usual meshes, which have a single layer of k-points along the normal. We tested one randomly drawn high-angle boundary in each of nine conductors, in r²SCAN. Grains about 1.7 times as thick changed the energy by at most 3%. Outside MoSi2, they changed the resistance by 4% in Cu and by under 2% in the rest. In six, 18 Å of each crystal in place of 11, and a finer sum over k-points, each changed the resistance by under 1%. MoSi2's changed by 7% with a longer slab and by 2% with a finer sum. Searches twice as long, from other seeds, changed the energy by at most 1.9% for eight boundaries in elemental metals and eight in compounds, but two of their resistances by 5 and 9%. For one boundary each in CoAl, RhAl, IrAl, NiSi and NiSi2, 22 Å of each crystal in place of 15 changed the resistance by at most 0.4%, though a crystal's potential had strayed by up to 0.5 eV. On 15 ordered grain boundaries in 11 conductors, 25 Å of each crystal in the slab changed the resistance by at most 0.5%. As a second code, SIESTA with TBtrans repeated 21 of our smaller general boundaries and faults in PBEsol, on the same structures and by the same formula. Of those, 9 had guests, and all were drawn at random. Our DFT code's whole resistance differed from SIESTA's by a median 0.9%, and by at most 19%.", "lab_check": "We found no usable measurement of the resistance of a boundary or fault in such a compound. On elemental metals' clean boundaries this method missed its lab check, as in earlier studies, since real polycrystals resisted up to several times as much. These energies haven't been compared with measurements.", "geometry": {"chosen": "At random, from the boundaries with unlike planes on the two sides that fit a small periodic cell, are turned by over 15° and lie over 10° from a symmetric one. It stands for a general boundary, but isn't a draw from a real film's.", "lower grain": {"plane": "(1 -3 10)", "along_x": "[1 -3 -1]"}, "upper grain": {"plane": "(1 -1 -6)", "along_x": "[-1 -1 0]"}, "disorientation_deg": 68, "that_smallest_equivalent_rotation's_axis_from_the_boundary's_normal_deg": 48, "largest_strain_of_either_grain_in_the_plane_percent": 0.35, "r²SCAN_lattice_constants_A": [3.077, 3.077, 14.286]}, "doubts": ["Some of these results are doubtful; see the notes after them."], "energy_J_m2": {"r²SCAN": 1.67, "PBEsol": 1.57, "RPBE": 1.41}, "second_code": {"about": "The energy in J/m², from r²SCAN single points without spin in both programs, on the same structures and the same coarser k-points. VASP's cutoff is 600 eV.", "our DFT code": 1.655, "VASP": 1.658, "difference_percent": 0.2}, "resistance": {"r²SCAN": {"specific_resistance_fOhm_m2": 2.8, "conductance_per_fOhm_m2": 0.1975, "perfect_crystal's_ballistic_conductance_per_fOhm_m2": {"lower grain": 0.446, "upper grain": 0.437}, "percent_of_channels_reflected": {"lower grain": 55.7, "upper grain": 54.8}, "percent_that_must_reflect_for_want_of_a_channel_at_the_same_wavevector_of_this_cell": {"lower grain": 9.0, "upper grain": 7.0}, "change_in_the_resistance_on_every_other_k_point_percent": 0.8}, "PBEsol": {"specific_resistance_fOhm_m2": 2.72, "conductance_per_fOhm_m2": 0.2018, "perfect_crystal's_ballistic_conductance_per_fOhm_m2": {"lower grain": 0.451, "upper grain": 0.443}, "percent_of_channels_reflected": {"lower grain": 55.3, "upper grain": 54.4}, "percent_that_must_reflect_for_want_of_a_channel_at_the_same_wavevector_of_this_cell": {"lower grain": 8.0, "upper grain": 7.0}, "change_in_the_resistance_on_every_other_k_point_percent": 1.3}, "LAK": {"specific_resistance_fOhm_m2": 2.93, "conductance_per_fOhm_m2": 0.1918, "perfect_crystal's_ballistic_conductance_per_fOhm_m2": {"lower grain": 0.446, "upper grain": 0.431}, "percent_of_channels_reflected": {"lower grain": 57.0, "upper grain": 55.5}, "percent_that_must_reflect_for_want_of_a_channel_at_the_same_wavevector_of_this_cell": {"lower grain": 9.0, "upper grain": 6.0}, "change_in_the_resistance_on_every_other_k_point_percent": 0.1}}, "its_range_across_methods_as_percent_of_their_mean": 7.7, "resistivity_that_one_such_boundary_across_a_line_every_10_nm_would_add_uOhm_cm": {"r²SCAN": 28.0, "PBEsol": 27.2, "LAK": 29.3}, "resistance_over_that_of_a_wall_that_scatters_every_electron_at_random": {"r²SCAN": 1.2, "PBEsol": 1.2, "LAK": 1.3}, "copper_by_the_same_methods": {"of": "the mean of six asymmetric high-angle grain boundaries", "specific_resistance_fOhm_m2": {"r²SCAN": 0.185, "PBEsol": 0.184, "LAK": 0.19}, "this_one's_over_that": {"r²SCAN": 15, "PBEsol": 15, "LAK": 15}}, "another_form_of_this_boundary": {"about": "In r²SCAN, the highest form on which one of the searches ended, as the relaxation's mesh ranked them.", "energy_J_m2": 1.69, "specific_resistance_fOhm_m2": 2.98}, "the_boundary": {"about": "In r²SCAN, against the perfect crystal with as many atoms. An atom is disturbed if its dozen or so nearest neighbours lie, as a root mean square, over 0.25 Å from their places on either side, where one of the wrong element counts as missing.", "repeat's_area_A2": 84.2, "excess_volume_A3_per_A2": 0.32, "disturbed_atoms_per_nm2": 38.0, "thickness_of_their_layer_A": 6.1, "change_in_pairs_within_2.94_A_per_nm2": {"Al–Al": 2.4, "Al–Ru": -17.8, "Ru–Ru": 5.9}, "shortest_distances_A": {"Al–Al": {"here": 2.38, "in_the_bulk": 2.7}, "Al–Ru": {"here": 2.32, "in_the_bulk": 2.51}, "Ru–Ru": {"here": 2.58, "in_the_bulk": 3.02}}, "roomiest_hole's_distance_to_its_atoms_A": {"here": 2.22, "in_the_bulk": 1.73}}, "structure": {"repeat_in_the_plane_A": [[8.6729, 0.0, 0.0], [0.0, 9.7034, 0.0]], "lower_crystal": {"fills_the_heights_below_A": -0.402, "vectors_A": [[-8.6729, 0.0, 0.0], [0.0, -9.7034, 0.0], [0.5492, 2.9108, 0.8042]], "atoms_A": [["Al", 4.336, 0.0, 0.0], ["Al", -5.221, -0.002, 6.484], ["Al", 2.04, 0.0, 1.558], ["Ru", -2.845, -0.001, 4.869], ["Ru", -0.336, -0.001, 3.172]]}, "atoms_between_A": [["Al", 0.934, 3.859, -0.097], ["Ru", 2.549, 1.912, -0.023], ["Al", 4.336, 0.0, 0.0], ["Ru", 6.124, 7.791, 0.023], ["Al", 7.739, 5.844, 0.097], ["Al", 4.874, 2.86, 0.741], ["Al", 1.509, 6.842, 0.763], ["Ru", 6.643, 0.957, 0.791], ["Ru", 3.073, 4.855, 0.828], ["Al", 8.267, 8.748, 0.884], ["Ru", 7.216, 3.874, 1.543], ["Al", 2.037, 0.018, 1.551], ["Al", 0.104, 1.925, 1.631], ["Al", 5.428, 5.849, 1.636], ["Ru", 3.627, 7.826, 1.706], ["Al", 2.555, 2.835, 2.192], ["Al", 0.714, 4.86, 2.372], ["Ru", 7.777, 6.809, 2.406], ["Al", 5.957, 8.764, 2.523], ["Ru", 4.148, 0.975, 2.661], ["Al", 3.14, 5.908, 3.117], ["Ru", 4.716, 3.82, 3.147], ["Ru", 8.339, 0.012, 3.184], ["Al", 1.267, 7.811, 3.296], ["Al", 6.525, 1.914, 3.311], ["Ru", 0.212, 2.928, 3.916], ["Al", 7.068, 4.821, 3.952], ["Al", 1.86, 0.996, 4.048], ["Ru", 5.217, 6.84, 4.125], ["Al", 3.649, 8.772, 4.267], ["Al", 2.363, 3.858, 4.438], ["Ru", 0.756, 5.78, 4.722], ["Al", 7.589, 7.783, 4.886], ["Ru", 5.923, 9.69, 5.033], ["Al", 4.361, 2.01, 5.155], ["Al", 4.738, 4.729, 5.302], ["Al", 8.309, 1.011, 5.506], ["Ru", 1.282, 8.787, 5.647], ["Al", 2.832, 6.527, 5.769], ["Ru", 6.589, 2.892, 5.819], ["Ru", 6.848, 5.752, 6.29], ["Al", 0.065, 4.022, 6.435], ["Al", 5.062, 7.659, 6.589], ["Ru", 2.636, 3.905, 6.741], ["Al", 0.443, 6.783, 7.041], ["Al", 2.493, 1.074, 7.112], ["Al", 6.533, 0.918, 7.318], ["Ru", 7.175, 8.31, 7.657], ["Al", 4.943, 4.657, 7.67], ["Ru", 2.653, 8.187, 7.749], ["Ru", 0.326, 2.058, 8.016], ["Ru", 4.638, 2.222, 8.135], ["Al", 2.612, 5.795, 8.471], ["Al", 7.145, 5.934, 8.633], ["Al", 6.915, 3.14, 8.775], ["Al", 4.747, 9.295, 8.82], ["Al", 0.451, 9.329, 8.825], ["Al", 2.487, 3.111, 9.067], ["Ru", 4.872, 6.758, 9.26], ["Ru", 0.537, 6.887, 9.513], ["Ru", 2.575, 0.729, 9.741], ["Ru", 6.9, 0.794, 9.787], ["Al", 0.385, 4.412, 10.01], ["Al", 4.778, 4.348, 10.175], ["Al", 6.952, 7.946, 10.376], ["Al", 2.71, 7.866, 10.399], ["Al", 0.418, 1.734, 10.59], ["Al", 4.732, 1.696, 10.617], ["Ru", 2.589, 5.276, 10.921], ["Ru", 6.957, 5.328, 10.974], ["Ru", 4.771, 9.012, 11.4], ["Ru", 0.429, 9.062, 11.427], ["Al", 6.923, 2.893, 11.646], ["Al", 2.594, 2.889, 11.728], ["Al", 4.77, 6.43, 11.949], ["Al", 0.438, 6.41, 12.03], ["Al", 2.602, 0.242, 12.238], ["Al", 6.933, 0.262, 12.263], ["Ru", 0.423, 3.821, 12.507], ["Ru", 4.77, 3.825, 12.561], ["Ru", 2.603, 7.536, 12.991], ["Ru", 6.936, 7.544, 12.991], ["Al", 0.437, 1.421, 13.301], ["Al", 4.761, 1.423, 13.318], ["Al", 2.597, 4.949, 13.565], ["Al", 6.946, 4.937, 13.587], ["Al", 4.769, 8.463, 13.852], ["Al", 0.429, 8.476, 13.854], ["Ru", 6.934, 2.352, 14.147], ["Ru", 2.601, 2.364, 14.168], ["Ru", 4.771, 6.056, 14.596], ["Ru", 0.44, 6.062, 14.6], ["Al", 2.595, 9.661, 14.925], ["Al", 6.937, 9.657, 14.933], ["Al", 0.423, 3.477, 15.164], ["Al", 4.78, 3.47, 15.209]], "upper_crystal": {"fills_the_heights_above_A": 15.317, "vectors_A": [[-4.3364, 0.0, 0.0], [0.0, -9.7034, 0.0], [2.1682, -1.4706, 1.6066]], "atoms_A": [["Al", 4.77, 3.474, 15.187], ["Al", 4.77, -5.059, 7.415], ["Al", 4.77, 1.423, 13.319], ["Ru", 4.77, -2.938, 9.349], ["Ru", 4.77, -0.698, 11.385]]}}, "notes_on_the_results": {"doubts": ["Fewer than two of the independent searches ended on a form that r²SCAN puts within 0.03 J/m² of this one, so a lower one may well exist.", "In r²SCAN another form, within 0.03 J/m² of this one, resists 7% more."]}, "run_times": ["r²SCAN relaxation of the bulk, in our DFT code (5 atoms): 13 s on one H100.", "r²SCAN relaxation of the two strained crystals, in our DFT code (5 atoms): 1,360 s on 16 vCPUs (AMD EPYC 9755).", "search for the boundary's low forms, on the learned potentials NEP89, PET-MAD-XS and PET-MAD, 5 runs: 5,469 to 5,511 s each on 32 vCPUs (AMD EPYC, Intel Xeon).", "anneals by molecular dynamics, and relaxations with a learned potential, and not DFT, 3 runs (185 to 195 atoms): 560 to 705 s each on one shared H100.", "r²SCAN relaxation of a form of the boundary, in our DFT code, 10 runs (180 to 200 atoms): 11 to 20 s each on one H100.", "r²SCAN single points of the grains' perfect crystals, in our DFT code, 2 runs (5 atoms): 9 to 19 s each on one H100.", "r²SCAN single point of the bicrystal, in our DFT code, 2 runs (185 atoms): 52 to 56 s each on one H100.", "PBEsol relaxation of the bulk, in our DFT code (5 atoms): 146 s on 16 vCPUs (Intel Xeon).", "PBEsol single point of the bicrystal, in our DFT code (185 atoms): 41 s on one H100.", "PBEsol single points of the grains' perfect crystals, in our DFT code (5 atoms): 15 s on one H100.", "RPBE relaxation of the bulk, in our DFT code (5 atoms): 137 s on 16 vCPUs (Intel Xeon).", "RPBE single point of the bicrystal, in our DFT code (185 atoms): 23 s on one H100.", "RPBE single points of the grains' perfect crystals, in our DFT code (5 atoms): 14 s on one H100.", "r²SCAN transmission in our DFT code, 2 runs (284 to 285 atoms): 112 to 120 s each on one H100.", "PBEsol transmission in our DFT code (285 atoms): 101 s on one H100.", "LAK transmission in our DFT code (285 atoms): 133 s on one H100."]}